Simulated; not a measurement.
{"formula": "Cs2GeOSeS", "space_group": "C2/m", "property": "Bader charges", "method": {"name": "r²SCAN+rVV10, with Bader's analysis of the density", "program": "our DFT code", "known_error": "In our tests on over 100 crystals, our DFT code's and VASP's mean charges of an element differed by 0.01 e in the median, and by about 0.3 e at most, in perchlorates, where our DFT code's match a calculation with all the electrons."}, "notes": ["A Bader charge is not an oxidation state: in a salt it's usually smaller, and in an alloy it also counts how the atoms share the space.", "Our own script averages the atoms' charges, and gives any maximum of the density on a bond between two like atoms of a non-metal or metalloid to those atoms.", "The remaining notes are on the crystal's structure and ground state.", "The gap in r²SCAN+rVV10 is typically 20 to 30% too narrow, by our tests."], "structure": {"cell": {"a": 14.489, "b": 7.071, "c": 10.022, "beta": 131.46}, "sites": [["Cs", "4i", 0.0652, 0, 0.2963], ["Cs", "4i", 0.3079, 0, 0.2044], ["Ge", "4i", 0.3936, 0, 0.8321], ["O", "4g", 0, 0.3195, 0], ["Se", "4i", 0.2071, 0, 0.7611], ["S", "4i", 0.3891, 0, 0.6132]], "relaxed_in": "r²SCAN+rVV10", "starting_structure": "a calculated one from the Open Quantum Materials Database"}, "values": {"mean_charges_e": {"Cs": 0.82, "Ge": 1.73, "O": -1.3, "Se": -0.98, "S": -1.08}, "mean_basin_volumes_Å3": {"Cs": 39.8, "Ge": 12.2, "O": 19.3, "Se": 43.3, "S": 37.2}}, "ground_state": {"method": "r²SCAN+rVV10", "program": "our DFT code", "energy_above_hull_meV_per_atom": 16, "magnetic_order": "none"}, "run_times": {"this_property": ["Our DFT code, r²SCAN+rVV10 single point with Bader charges (12 atoms, 108 k-points): 15 s on 16 vCPUs (Intel Xeon)."]}}